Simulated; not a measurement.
{"formula": "Pt8Zn2Sb", "space_group": "C2/m", "property": "optical response and colour of a metal", "method": {"name": "r²SCAN", "program": "dft", "known_error": "In our tests on 21 metals, its reflectance near 633 nm missed the measured one by 4 percentage points in the median, but by 19 to 28 in copper, TiN and AuAl₂, and in an earlier test by 38 in VN."}, "notes": ["The spectrum is that of independent particles, without local fields or spin–orbit coupling. The free electrons' damping isn't calculated, but taken as 0.1 eV. The transitions between bands are smeared by 0.1 eV, and their lifetimes, which would smooth peaks and dips, are left out.", "A reflectance is a flat surface's at normal incidence, and the colour is that of its mirror reflection in daylight. They and ε are means over polarisations. The film is free-standing and has that mean ε, and the sunlight is AM1.5G. The sphere is far smaller than the wavelength, and a value for a range is a mean over photon energy.", "The lowest plasmon is taken as the first energy at which ε₁ rises through zero with an ε₂ under 2, or under 5 if that zero is sharp. The strongest peak of energy loss can lie far higher. Over 8 eV ε₁ often grazes zero, so the plasmon can be many eV wide, and another zero could have counted. Its energy hasn't been tested against measurement."], "values": {"unscreened_plasma_energy_of_free_electrons_eV": 3.66, "least_unscreened_plasma_energy_over_polarisations_eV": 3.38, "polarisation_of_plasmon_and_onset": "in the direction in which the crystal conducts best", "lowest_plasmon_eV": 21.82, "interband_onset_eV": null, "reflectance_percent": {"450 nm": 56, "550 nm": 60, "633 nm": 62, "650 nm": 62}, "permittivity_at_633_nm": {"ε1": -5.8, "ε2": 24}, "interband_ε2": {"0.5 eV": 86, "0.75 eV": 56, "1 eV": 50, "1.25 eV": 38, "1.5 eV": 32, "2 eV": 24, "3 eV": 13, "5 eV": 6.8}, "plasmonic_quality_−ε1/ε2_at_633_nm": 0.24, "colour_CIELAB": {"L*": 82, "a*": 0, "b*": 4, "C*": 4}, "sunlight_absorbed_by_an_opaque_piece_percent": 36, "daylight_through_a_10_nm_film_percent": 20, "width_of_hyperbolic_range_eV": 0.0, "absorption_of_a_small_sphere_in_water_um2_per_um3": {"400 to 700 nm": 15, "700 to 1350 nm": 4.0}, "mean_interband_ε2_from_800_to_2500_nm": 49}, "structure": {"cell": {"a": 14.131, "b": 4.05, "c": 6.142, "beta": 103.64}, "sites": [["Pt", "4i", 0.0947, 0, 0.4624], ["Pt", "4i", 0.1781, 0, 0.9268], ["Pt", "4i", 0.3434, 0, 0.7737], ["Pt", "4i", 0.457, 0, 0.2679], ["Zn", "4i", 0.2791, 0, 0.3485], ["Sb", "2a", 0, 0, 0]], "relaxed_in": "r²SCAN", "starting_structure": "a calculated one from the Alexandria database"}, "ground_state": {"method": "r²SCAN", "program": "dft", "energy_above_hull_meV_per_atom": 97, "magnetic_order": "none"}, "notes_on_the_results": {"notes": ["The free electrons' plasma energy is 3.66 eV (4.1 at 5° from c, 3.4 along b and 3.4 nearly perpendicular to the bc plane). The plasmon is given for light polarised in the direction in which the crystal conducts best. That polarisation's ε₁ first rises through zero at 4.91 eV, but with an ε₂ of 6.5 that is too damped to count as a plasmon. The lowest zero that is sharp, or has little loss, is the plasmon at 21.82 eV.", "For light polarised in the direction in which the crystal conducts best, the ε₂ of the transitions between bands is already over 1 at 0.3 eV, the lowest energy that is looked at, so no onset is given. A clear window, in which it stays under 1 just above the plasmon, is looked for only where the plasmon lies under 5 eV.", "At 633 nm, depending on the polarisation, the reflectance runs from 61 to 64%, a contrast of 3 points.", "The absorption of a small sphere of it in water has no strong, clear peak between 0.5 and 5 eV, but rises to 58 μm² per μm³ by 5 eV. The sphere's plasmon needs ε₁ near −3.5 and a small ε₂.", "From 6.67 eV to 7.28 eV, ε₁ is negative for one polarisation and positive for another, and that is the widest of several such stretches. But to count as hyperbolic it has to be larger in size than ε₂ in both, and no such range is 0.05 eV wide. Within that stretch it comes nearest at 7.09 eV, where ε is −0.19 + 7.0i at 28° from a and 0.19 + 7.0i along b."]}, "run_times": {"this_property": ["r²SCAN single point with independent-particle optics (11 atoms, 405 k-points, 185 bands, k·p interpolation between the k-points): 2.1 min on 16 vCPUs (Intel Xeon)."]}}